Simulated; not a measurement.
{"formula": "SrInMoF6", "space_group": "P-31c", "property": "effective masses", "method": {"name": "r²SCAN+U without spin–orbit coupling or phonons, as the bare bands' conductivity masses, averaged over each edge's carriers at 300 K", "program": "The DFT code and BoltzTraP2 26.3.1", "known_error": "We have no test on magnets, whose masses depend strongly on the functional and the U."}, "notes": ["A carrier's mass is the harmonic mean over directions.", "The distance to the next band is the least at one k-point, among the states within 0.1 eV of the edge.", "A density-of-states mass is that of one band with both spins which would hold as many carriers.", "Spin–orbit coupling on its heavy atoms can change the masses markedly.", "The moments are held in their order, which a real crystal may have lost at 300 K. Another order, even of nearly the same energy, can halve or double a heavy mass.", "These masses can depend strongly on the U, and with the same U two codes differed by a quarter in one of our tests. Real carriers in such a crystal may hop as small polarons, which are left out.", "Coordinates of k are in the reciprocal axes of the conventional cell.", "The remaining notes are on the crystal's structure and ground state.", "The gap in r²SCAN+U may be too narrow, but a U on Mo or W can also open a gap in a crystal that is really a metal.", "r²SCAN+U can choose the wrong magnetic order, or give one to a crystal that really has none."], "caution": "The crystal's structure or ground state is in some doubt; see the notes after the results.", "values": {"electron_mass_mₑ": 0.8, "electron_masses_by_direction_mₑ": {"in the ab plane": 1.1, "along c": 0.49}, "electron_density_of_states_mass_mₑ": 0.59, "effective_density_of_conduction_states_at_300_K_per_cm3": 1.1e+19, "conduction_bottom_at": "Γ", "distance_to_the_next_conduction_band_of_its_spin_eV": 0.7, "distance_to_the_conduction_bottom_of_the_other_spin_eV": 0.05, "hole_mass_mₑ": 1.9, "hole_masses_by_direction_mₑ": {"in the ab plane": 1.9, "along c": 2.1}, "hole_density_of_states_mass_mₑ": 1.9, "effective_density_of_valence_states_at_300_K_per_cm3": 6.3e+19, "valence_top_at": "near k = (0.66, −0.33, 0.28)", "distance_to_the_next_valence_band_of_its_spin_eV": 0.24, "distance_to_the_valence_top_of_the_other_spin_eV": 0.47}, "structure": {"cell": {"a": 6.246, "c": 9.881}, "sites": [["Sr", "2c", "1/3", "2/3", 0.25], ["In", "2b", 0, 0, 0], ["Mo", "2d", "2/3", "1/3", 0.25], ["F", "12i", 0.0427, 0.3918, 0.6403]], "relaxed_in": "r²SCAN+U (U = 2.7 eV on Mo)", "starting_structure": "a calculated one from the Alexandria database"}, "ground_state": {"method": "r²SCAN+U", "program": "dft", "energy_above_hull_meV_per_atom": 120, "magnetic_order": "ferromagnetic", "kind_of_order_is_decided_in_this_method": false}, "notes_on_the_results": {"notes": ["The remaining notes are on the crystal's structure and ground state.", "The lowest calculated mixture of competing phases rests on the fitted energy of Mo, with which that metal's compounds are usually off by 0.1 eV for each of its atoms, and seldom by over 0.3. Alloys and other metal-rich compounds of Mo are left out in r²SCAN+U, and one of them might lower the mixture.", "The magnetic order is undecided, since the lowest states are too close to rank with confidence.", "The gap depends on the order: in r²SCAN+U and on the same k-points, another state, with opposed spins and no net moment, has a gap that is 0.20 eV wider."]}, "run_times": {"this_property": ["r²SCAN+U single point with band energies, 6 runs (18 atoms, 144 k-points, spin-polarised): from 12 s (bands at 1 k-point) to 53 s (bands at 320 k-points) on 16 vCPUs (AMD EPYC), summing to 3.4 min.", "BoltzTraP2, band interpolation and Boltzmann transport (18 atoms, 5 bands, 283 irreducible k-points): 7 s on 4 vCPUs (AMD EPYC).", "Together these used 54 vCPU-minutes."]}}